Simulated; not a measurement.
{"formula": "Y2SiI2", "space_group": "R-3m", "property": "band gap", "method": {"name": "HSE06, without phonons or spin–orbit coupling, but for the values that name the coupling", "program": "dft", "known_error": "In our tests on 27 semiconductors to which it gave under 1 eV, HSE06 missed the measured gap by 0.2 eV on average."}, "notes": ["The change that spin–orbit coupling makes to the gap is from HSE06 made self-consistent with it.", "In our tests on 16 gaps under 4 eV, HSE06 with the coupling was 0.2 eV narrower than measured on average, and it can be 1 eV narrower in an ionic crystal.", "Coordinates of k are in the reciprocal axes of the conventional cell."], "values": {"band_gap_eV": 0.46, "gap_type": "indirect", "valence_top_at": "Γ", "conduction_bottom_at": "zone-boundary point k = (0.5, 0, 0.5)", "least_direct_gap_eV": 0.9, "least_direct_gap_at": "zone-boundary point k = (0.5, 0, 0.5)", "band_gap_with_spin_orbit_eV": 0.37, "least_direct_gap_with_spin_orbit_eV": 0.9}, "structure": {"cell": {"a": 4.203, "c": 31.662}, "sites": [["Y", "6c", 0, 0, 0.3824], ["Si", "3a", 0, 0, 0], ["I", "6c", 0, 0, 0.221]], "relaxed_in": "r²SCAN+rVV10", "starting_structure": "a calculated one, made by putting other elements into a structure from the Materials Project or the Crystallography Open Database and relaxing it with the learned potential PET-OMat"}, "ground_state": {"method": "r²SCAN+rVV10", "program": "dft", "energy_above_hull_meV_per_atom": 0, "band_gap_eV": 0.25, "band_gap_with_spin_orbit_eV": 0.17, "magnetic_order": "none"}, "run_times": {"this_property": ["HSE06 single point with band energies, 3 runs (5 atoms): from 10 s (100 k-points, bands at 2 k-points) to 16 s (100 k-points, bands at 6 k-points) on 16 vCPUs, summing to 36 s.", "HSE06+SOC single point with band energies (5 atoms, 25 k-points, bands at 1 k-point): 33 s on 16 vCPUs (Intel Xeon).", "Together these used 18 vCPU-minutes."]}}